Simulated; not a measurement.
{"formula": "SrAgSF", "space_group": "P4/nmm", "property": "point defect", "of": {"defect": "Ag on Sr's site"}, "method": {"name": "r²SCAN supercell at one k-point, searched from several starting structures in PBEsol, corrected for its size, and set against HSE06's band edges", "program": "VASP 6.6.1, with our DFT code for the band edges and the permittivity, and pydefect 0.10.1 for the correction", "known_error": "This sort of defect wasn't checked systematically, but donors' levels deeper than 0.1 eV were 0.4 eV from measured ones on average, and anion vacancies' 0.6 eV; formation energies were 0.5 eV off for Schottky and Frenkel pairs, nearly all in halides, and a like calculation of neutral oxygen vacancies was 0.8 eV off."}, "notes": ["Charges from +1 to −3 were calculated, in a supercell of 64 atoms whose images lie 11.5 Å apart. There, at one mean-value k-point, away from Γ, VASP relaxed twelve defect structures with PBEsol, and then, with r²SCAN, the best at each charge that the defect held. A relaxation stops, often at its first step in the second functional, once it is predicted to gain under 4 meV more in the first or 8 meV in the second, and that gain is counted. One that runs out of steps may have up to 50 meV left. The size correction (after Kumagai and Oba) uses a static permittivity of 11 to 26 by axis.", "Where Ag has a partly filled d or f shell, its levels are less sure, since r²SCAN misplaces such a shell.", "Only the nearest neighbours are listed, so longer bonds may be left out.", "The remaining notes are on the crystal's structure and ground state.", "r²SCAN puts Cu's and Ag's filled d levels too high, so such a compound's gap is typically 0.6 to 1.1 eV too narrow, and can close."], "caution": "Some of these results are doubtful; see the notes after them.", "values": {"host_band_gap_eV": 2.32, "stable_charges": [0, -1], "transition_levels": [{"charges": "0/-1", "above_valence_band_eV": 0.05, "below_conduction_band_eV": 2.27, "kind": "shallow acceptor"}], "formation_energy_with_fermi_level_at_valence_band_top_eV": {"0": 2.47, "-1": 2.52}, "formation_energy_with_fermi_level_in_mid_gap_eV": 1.36, "growth_for_these_energies": {"favours_the_defect": "most", "chemical_potentials_from_elements_at_0_K_eV": {"Ag": -0.17, "Sr": -5.02}, "in_equilibrium_with": ["solid Ag₂S from the Materials Project", "solid SrF₂ from the Materials Project", "solid AgS₂ (structure by analogy)"]}, "opposite_growth": {"chemical_potentials_from_elements_at_0_K_eV": {"Ag": 0.0, "Sr": -4.43}, "in_equilibrium_with": ["elemental Ag", "solid SrF₂ from the Materials Project", "solid SrS from the Materials Project"], "adds_to_formation_energy_eV": 0.42}}, "structure": {"origin_choice": 2, "cell": {"a": 4.066, "c": 9.117}, "sites": [["Ag", "2a", 0.75, 0.25, 0], ["Sr", "2c", 0.25, 0.25, 0.345], ["S", "2c", 0.25, 0.25, 0.8067], ["F", "2b", 0.75, 0.25, 0.5]], "relaxed_in": "r²SCAN", "starting_structure": "a calculated one from the Materials Project"}, "ground_state": {"method": "r²SCAN", "program": "our DFT code", "energy_above_hull_meV_per_atom": 0, "magnetic_order": "none"}, "notes_on_the_results": {"notes": ["The perfect crystal gains by a distortion that a defect or a carrier set off in another calculation, so it is probably unstable at 0 K, and these numbers are for the undistorted form.", "Aligned by the mean electrostatic potential, HSE06's valence-band top lies 0.47 eV below r²SCAN's, and its conduction-band bottom 0.16 eV above r²SCAN's, whose gap is 1.69 eV with the supercell's settings. Unless it is said below, a deep level stays put while those edges move, so its depth changes by that edge's shift.", "The level (0/−1) is shallow: no deeper state of its hole was found by a search that began in PBEsol, and a hydrogen-like model with a calculated band mass of 1.4 free-electron masses binds it by roughly 0.049 eV.", "At a charge of −1, it has 4 S at 2.91 to 2.94 Å, 4 Ag at 3.07 Å and 4 F at 3.15 Å, where Sr had 4 F at 2.48 Å and 4 S at 3.19 Å, and lies 0.9 Å off the site.", "With the Fermi level at the valence-band top, the formation energy is 8.23 eV at a charge of −3. By these runs that charge is never stable, and in a larger cell the defect may not keep it.", "F₂ is taken as no richer than at 1000 K and 1 bar, and all else is at 0 K. The supercell's shape and volume were held, and the strain around this Ag reaches its images, so the formation energies may be too high or too low.", "Another form of this crystal is 3 meV per atom lower, so this one may be unstable to a distortion that this supercell can't hold."]}, "run_times": {"this_property": ["Our DFT code, r²SCAN single point (8 atoms, 64 k-points): 5 s on 4 vCPUs (AMD EPYC).", "Our DFT code, HSE06 single point (8 atoms, 64 k-points): 16 s on 16 vCPUs (AMD EPYC).", "Our DFT code, r²SCAN single point with band energies (8 atoms, 128 k-points, bands at 4 k-points): 7 s on 4 vCPUs (AMD EPYC).", "Our DFT code, r²SCAN DFPT Γ-point phonons, permittivity and Born charges with their ground state (8 atoms, 100 k-points, further k-points of its own for the field's response): 27 s on 16 vCPUs (AMD EPYC).", "Our DFT code, r²SCAN DFPT Γ-point phonons with their ground state (8 atoms, 384 k-points): 41 s on 16 vCPUs (AMD EPYC).", "pydefect, finite-size charge corrections, 12 runs: 2 to 3 s each on 4 vCPUs (AMD EPYC), summing to 33 s.", "Its runs, timed or not, include those on the perfect crystal, and any on an element, but not those behind its hull of competing phases."]}}